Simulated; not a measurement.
{"formula": "Pd2In3", "space_group": "P-3m1", "property": "surface energy and work function", "of": {"face": "(0 1 -1 1)", "termination": "In, with Pd at 0.41 Å beneath it as cut"}, "method": {"name": "r²SCAN on a slab", "program": "dft", "known_error": "In our r²SCAN tests, work functions were 0.2 eV too low on average and up to 0.7 (37 faces of 16 crystals), and five elements' mean surface energies within 21% of measurement; compounds' are untested."}, "notes": ["The surface stress is rough: in our test on one face of a metal, it went from 0.8 to 1.9 N/m with the mesh and the thickness.", "The cut breaks 19.3 Pd–In (2.76 to 2.87 Å), 16.1 In–In (3.08 to 3.29 Å) and 6.4 Pd–Pd (3.11 Å) bonds per nm², for the two new faces together.", "The slab is bare and stoichiometric. A learned potential (PET-OMat) chose its cut and starting positions, from which r²SCAN relaxed it. A reconstruction may have been missed, and no other thickness was tried."], "values": {"surface_energy_J_per_m2": 0.91, "work_function_eV": 4.21, "tensile_surface_stress_averaged_over_directions_N_per_m": 1.1, "outer_atoms_move_out_from_slab_middle_A": {"In": -0.22}}, "structure": {"cell": {"a": 4.562, "c": 5.537}, "sites": [["Pd", "2d", "1/3", "2/3", 0.1493], ["In", "1a", 0, 0, 0], ["In", "2d", "1/3", "2/3", 0.6445]], "relaxed_in": "r²SCAN", "starting_structure": "a calculated one from the Materials Project", "slab": {"atoms": 25, "thickness_A": 16.1, "surface_cell": {"a": 4.56, "b": 7.17, "gamma": 108.5}}}, "ground_state": {"method": "r²SCAN", "program": "dft", "energy_above_hull_meV_per_atom": 0, "magnetic_order": "none"}, "run_times": {"this_property": ["The learned potential PET-OMat, first guess at the structure, which DFT may not use (5 atoms): 6 s on 4 vCPUs (AMD EPYC).", "The learned potential PET-OMat, screening and relaxations of candidate slabs, 3 runs (at most 112 atoms): from 23 s (1 face) to 1.9 min (12 faces) on 16 vCPUs, summing to 2.9 min.", "r²SCAN relaxation in a fixed cell, 4 runs (cell with vacuum): from 16 s (15 atoms, 64 k-points, 4 steps) to 3.4 min (40 atoms, 28 k-points, 4 steps) on 16 vCPUs (AMD EPYC), summing to 7.6 min.", "r²SCAN single point, 4 runs: from 35 s (20 atoms, 120 k-points, cell with vacuum) to 1.9 min (40 atoms, 60 k-points, cell with vacuum) on 16 vCPUs (AMD EPYC), summing to 3.8 min.", "r²SCAN single point, 4 runs: from 8 s (5 atoms, 12×12×12 k-mesh) to 3.5 min (5 atoms, 3,024 k-points) on 4 vCPUs (AMD EPYC), summing to 6.8 min.", "Together these used 4.3 vCPU-hours.", "These runs were for 4 cuts of its faces together."]}}